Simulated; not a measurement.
{"series": "Y in the voids of amorphous Ta–N", "what_changes": "the share of N", "about": "These values are gathered from the members' own records, and the series may have further members that aren't given here. A pair of members is compared in the methods that have both. The methods disagree on it if two put it in opposite orders, each by more than any stated margin, and it's otherwise too close to tell if one is within that margin. Signs are counted likewise. A percentage is null where the mean size is within the margin. Agreement between methods doesn't show that they're right.", "quantities": [{"quantity": "the mean solution energy of an extra atom that was put into a void, against its element, in eV", "methods_and_checks": ["Plane-wave PAW DFT, on paths that a learned potential proposed, in cells of 100 to 120 atoms that learned potentials quenched. The other methods are single points on them, and PBEsol's and RPBE's are scaled to their own volumes. This missed its check. It rests on three loose measurements of Cu's activation energy, with a mark of 25% on average. The last probably includes the energy of solution, and our mean top over the element is 58% under it. We found no value that we could use for amorphous Ta–N, Ta–Si–N, Ti–Si–N, W–N or a carbide. In 32 scored cases in metallic glasses the same barrier was on average 53% off, and too low in all. So these single hops' barriers and rates shouldn't be taken for those of long-range diffusion. No solution energy was checked. Sites differ, so in nitrides and carbides a case's mean solution energy has a standard error of about 0.24 eV (34% of its typical size), and its mean barrier one of 0.23 eV (18%). In other hosts those are 0.16 eV (26%) and 0.18 eV (16%)."], "members": [{"member": "amorphous Ta₄N", "note": "In 4 of 6 places it took a host atom's site.", "PBEsol": 1.13}, {"member": "amorphous Ta₂N", "note": "In 2 of 6 places it took a host atom's site. Its record has doubts on 2 of 6 places.", "r²SCAN": 0.17, "PBEsol": 0.0, "RPBE": 0.27}, {"member": "amorphous TaN", "note": "In 1 of 6 places it took a host atom's site. Its record has doubts on 1 of 6 places.", "PBEsol": -1.47, "RPBE": -0.68}, {"member": "amorphous Ta₄N₅", "note": "In 1 of 6 places it took a host atom's site. Its record has doubts on 1 of 6 places.", "r²SCAN": -1.95, "PBEsol": -2.29, "RPBE": -1.54}]}, {"quantity": "the mean barrier of the lowest single hop that was found from where it came to rest, in eV", "methods_and_checks": ["Plane-wave PAW DFT, on paths that a learned potential proposed, in cells of 100 to 120 atoms that learned potentials quenched. The other methods are single points on them, and PBEsol's and RPBE's are scaled to their own volumes. This missed its check. It rests on three loose measurements of Cu's activation energy, with a mark of 25% on average. The last probably includes the energy of solution, and our mean top over the element is 58% under it. We found no value that we could use for amorphous Ta–N, Ta–Si–N, Ti–Si–N, W–N or a carbide. In 32 scored cases in metallic glasses the same barrier was on average 53% off, and too low in all. So these single hops' barriers and rates shouldn't be taken for those of long-range diffusion. No solution energy was checked. Sites differ, so in nitrides and carbides a case's mean solution energy has a standard error of about 0.24 eV (34% of its typical size), and its mean barrier one of 0.23 eV (18%). In other hosts those are 0.16 eV (26%) and 0.18 eV (16%)."], "members": [{"member": "amorphous Ta₄N", "note": "In 4 of 6 places it took a host atom's site.", "r²SCAN": 2.78, "PBEsol": 2.68, "RPBE": 2.62}, {"member": "amorphous Ta₂N", "note": "In 2 of 6 places it took a host atom's site. Its record has doubts on 2 of 6 places.", "r²SCAN": 2.61, "PBEsol": 2.59, "RPBE": 2.39}, {"member": "amorphous TaN", "note": "In 1 of 6 places it took a host atom's site. Its record has doubts on 1 of 6 places.", "r²SCAN": 2.76, "PBEsol": 2.73, "RPBE": 2.44}, {"member": "amorphous Ta₄N₅", "note": "In 1 of 6 places it took a host atom's site. Its record has doubts on 1 of 6 places.", "r²SCAN": 2.23, "PBEsol": 2.16, "RPBE": 1.95}], "agreement": {"margin": 0.05, "all methods": {"on_each_member's_sign": {"agree": 4, "disagree": 0}, "on_each_pair's_order": {"agree": 4, "disagree": 0, "too_close_to_tell": 2}}, "PBEsol against r²SCAN": {"on_each_member's_sign": {"agree": 4, "disagree": 0}, "on_each_pair's_order": {"agree": 5, "disagree": 0, "too_close_to_tell": 1}, "mean_difference": -0.055, "mean_absolute_difference_as_percent_of_the_mean_size": 2.1, "mean_absolute_difference_in_changes_between_members_as_percent_of_their_mean_size": 15.6}, "RPBE against r²SCAN": {"on_each_member's_sign": {"agree": 4, "disagree": 0}, "on_each_pair's_order": {"agree": 4, "disagree": 0, "too_close_to_tell": 2}, "mean_difference": -0.245, "mean_absolute_difference_as_percent_of_the_mean_size": 9.4, "mean_absolute_difference_in_changes_between_members_as_percent_of_their_mean_size": 30.0}}}, {"quantity": "the mean energy at that hop's top, against the guest's element, in eV", "methods_and_checks": ["Plane-wave PAW DFT, on paths that a learned potential proposed, in cells of 100 to 120 atoms that learned potentials quenched. The other methods are single points on them, and PBEsol's and RPBE's are scaled to their own volumes. This missed its check. It rests on three loose measurements of Cu's activation energy, with a mark of 25% on average. The last probably includes the energy of solution, and our mean top over the element is 58% under it. We found no value that we could use for amorphous Ta–N, Ta–Si–N, Ti–Si–N, W–N or a carbide. In 32 scored cases in metallic glasses the same barrier was on average 53% off, and too low in all. So these single hops' barriers and rates shouldn't be taken for those of long-range diffusion. No solution energy was checked. Sites differ, so in nitrides and carbides a case's mean solution energy has a standard error of about 0.24 eV (34% of its typical size), and its mean barrier one of 0.23 eV (18%). In other hosts those are 0.16 eV (26%) and 0.18 eV (16%)."], "members": [{"member": "amorphous Ta₄N", "note": "In 4 of 6 places it took a host atom's site.", "r²SCAN": 4.09, "PBEsol": 3.81, "RPBE": 3.92}, {"member": "amorphous Ta₂N", "note": "In 2 of 6 places it took a host atom's site. Its record has doubts on 2 of 6 places.", "r²SCAN": 2.78, "PBEsol": 2.59, "RPBE": 2.66}, {"member": "amorphous TaN", "note": "In 1 of 6 places it took a host atom's site. Its record has doubts on 1 of 6 places.", "r²SCAN": 1.77, "PBEsol": 1.26, "RPBE": 1.76}, {"member": "amorphous Ta₄N₅", "note": "In 1 of 6 places it took a host atom's site. Its record has doubts on 1 of 6 places.", "r²SCAN": 0.28, "PBEsol": -0.13, "RPBE": 0.4}], "agreement": {"margin": 0.05, "all methods": {"on_each_member's_sign": {"agree": 3, "disagree": 1}, "on_each_pair's_order": {"agree": 6, "disagree": 0}}, "PBEsol against r²SCAN": {"on_each_member's_sign": {"agree": 3, "disagree": 1}, "on_each_pair's_order": {"agree": 6, "disagree": 0}, "mean_difference": -0.347, "mean_absolute_difference_as_percent_of_the_mean_size": 15.6, "mean_absolute_difference_in_changes_between_members_as_percent_of_their_mean_size": 8.8}, "RPBE against r²SCAN": {"on_each_member's_sign": {"agree": 4, "disagree": 0}, "on_each_pair's_order": {"agree": 6, "disagree": 0}, "mean_difference": -0.045, "mean_absolute_difference_as_percent_of_the_mean_size": 4.7, "mean_absolute_difference_in_changes_between_members_as_percent_of_their_mean_size": 7.9}}}]}